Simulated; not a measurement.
{"material": "CuAu(101) on N-ended TaN(0001) (tungsten carbide structure)", "family": "metal films on conducting carbides and nitrides", "design": {"metal": "CuAu(101)", "substrate": "theta-TaN(0001):N"}, "interface": "CuAu(101) on N-ended TaN(0001) (tungsten carbide structure)", "metal_structure": "L1₀", "model": "A clean film on a clean face, at 0 K. It is strained to a common cell with at least six of its atoms to a layer, and never to a smaller one or a multiple of that, even where the two lattices match, so it usually meets the face at many different sites. The work of adhesion is the work to part them, or twice the metal's surface energy if that is less. The contact angle follows from it by the Young–Dupré equation.", "method": "r²SCAN+rVV10 with PAW at 450 eV, in the DFT code. The learned potential PET-MAD searched for the face's reconstruction and the film's placing, and DFT relaxed the lowest that it found, with the ceramic's lower half held and the film's outer layers rigid. There is no dipole correction. Each material's crystal and surface energy, and an insulator's band edges, were calculated once beforehand, and aren't among this design's timed runs.", "check_against_measurements": {"summary": "The work of adhesion was compared with published wetting, mostly read at second hand (Samsonov 1980, Xiao 1996, Nicholas 1998, Frage 2002, and others). Nearly all is of liquid drops, whose works were divided by 0.78, the median ratio of the liquids' measured tensions to the calculated surface energies. Only six pairs on these crystals were scored, too few for a verdict. Changes between Ag, Cu, Co and Ni on TiN were 0.89 J/m² off, against 1.68 for predicting none. The one change of substrate was 2.7 J/m² off, against a single doubtful angle for Co on ZrN, so the least change is supported only for a change of metal. On TiN and TiC, Ag, Cu, Co and Sn came out 0.5 to 1.2 J/m² too high. Pairs that reacted in the laboratory or were disputed were left out, though some are allowed here, such as Co on TiC. The angle was not scored, and the height is unchecked. Those six are all on the rock salt structure. Two that were found later, Cu on Mo₂C and Ag on Ti₂SnC, were missed by 0.1 and 0.2 J/m². The second was calculated to wet fully, so its value is just twice silver's surface energy. The other structures are unchecked, as are films of Sb, Bi and compounds.", "properties": {"work of adhesion": {"bar": "missed, with an error in a change of 1.30 J/m² where at most 0.45 was allowed, on 4 independent changes where 8 were needed", "least_change_taken_as_resolved": "1.5 J/m²"}}}, "warnings": ["This face's ending names its highest atoms, or an ionic crystal's highest cation, which needn't make up its whole outer plane.", "The film is perfectly ordered, and none of its elements is let gather at a face. Its contact angle is only formal."], "work_of_adhesion_J_per_m2": 1.98, "work_to_part_J_per_m2": 1.98, "work_to_part_before_sides_relax_J_per_m2": 2.58, "work_to_part_by_PET_MAD_J_per_m2": 1.24, "given_back_as_sides_relax_J_per_m2": {"film": 0.21, "ceramic": 0.4}, "contact_angle_degrees": 66, "metal_surface_energy_J_per_m2": 1.41, "ceramic_surface_energy_mean_of_both_faces_J_per_m2": 4.51, "first_layer_above_highest_ceramic_atom_angstrom": 1.89, "first_layer_to_nearest_ceramic_atom": {"Au–Ta": {"least_angstrom": 3.32, "mean_angstrom": 3.55, "film_atoms": 7, "film_atoms_near_the_least": 5, "near_means_within_angstrom": 0.35}, "Au–N": {"least_angstrom": 2.17, "mean_angstrom": 2.45, "film_atoms": 7, "film_atoms_near_the_least": 3, "near_means_within_angstrom": 0.35}, "Cu–Ta": {"least_angstrom": 2.83, "mean_angstrom": 3.03, "film_atoms": 7, "film_atoms_near_the_least": 5, "near_means_within_angstrom": 0.35}, "Cu–N": {"least_angstrom": 1.92, "mean_angstrom": 1.97, "film_atoms": 7, "film_atoms_near_the_least": 7, "near_means_within_angstrom": 0.35}}, "in_the_top_angstrom_of_a_cell_of_the_bare_face": "1 N", "area_angstrom2": 89.2, "film_principal_strains": [0.042, -0.0524], "angle_as_laid_between_film_shortest_in_plane_bond_and_face_shortest_repeat_degrees": 23.4, "k_mesh": [5, 2, 1], "crystals": ["TaN is indexed in P-6m2, with a = 2.930 Å, c = 2.880 Å, as DFT relaxed it. It started from the Crystallography Open Database's entry 1538016, which PET-MAD relaxed first.", "CuAu is indexed in P4/mmm, with a = 2.845 Å, c = 3.533 Å, as DFT relaxed it. It started from the Crystallography Open Database's entry 9004223, which PET-MAD relaxed first."], "structure_relaxed_by_PET_MAD": {"cell_angstrom": [[-4.395, 2.537, 0.0], [-8.79, -15.224, 0.0], [0.0, 0.0, 26.726]], "elements": ["Ta", "Ta", "Ta", "Ta", "Ta", "Ta", "Ta", "Ta", "Ta", "Ta", "Ta", "Ta", "N", "N", "N", "N", "N", "N", "N", "N", "N", "N", "N", "N", "Ta", "Ta", "Ta", "Ta", "Ta", "Ta", "Ta", "Ta", "Ta", "Ta", "Ta", "Ta", "N", "N", "N", "N", "N", "N", "N", "N", "N", "N", "N", "N", "Ta", "Ta", "Ta", "Ta", "Ta", "Ta", "Ta", "Ta", "Ta", "Ta", "Ta", "Ta", "N", "N", "N", "N", "N", "N", "N", "N", "N", "N", "N", "N", "Cu", "Cu", "Cu", "Cu", "Cu", "Cu", "Cu", "Au", "Au", "Au", "Au", "Au", "Au", "Au", "Cu", "Cu", "Cu", "Cu", "Cu", "Cu", "Cu", "Au", "Au", "Au", "Au", "Au", "Au", "Au", "Cu", "Cu", "Cu", "Cu", "Cu", "Cu", "Cu", "Au", "Au", "Au", "Au", "Au", "Au", "Au", "Cu", "Cu", "Cu", "Cu", "Cu", "Cu", "Cu", "Au", "Au", "Au", "Au", "Au", "Au", "Au"], "positions_angstrom": [[-11.715, -10.152, 5.5], [-10.25, -12.69, 5.5], [-10.25, -7.615, 5.5], [-8.785, -10.152, 5.5], [-8.785, -5.078, 5.5], [-7.32, -7.615, 5.5], [-7.32, -2.54, 5.5], [-5.855, -5.078, 5.5], [-5.855, -0.003, 5.5], [-4.39, -2.54, 5.5], [-4.39, 2.534, 5.5], [-2.925, -0.003, 5.5], [-10.255, -10.994, 6.962], [-8.79, -13.532, 6.962], [-8.79, -8.457, 6.962], [-7.325, -10.994, 6.962], [-7.325, -5.92, 6.962], [-5.86, -8.457, 6.962], [-5.86, -3.382, 6.962], [-4.395, -5.92, 6.962], [-4.395, -0.845, 6.962], [-2.93, -3.382, 6.962], [-11.72, -13.532, 6.962], [-1.465, -0.845, 6.962], [-7.325, -12.686, 8.377], [-10.254, -12.686, 8.377], [-5.86, -10.149, 8.377], [-8.79, -10.149, 8.377], [-4.395, -7.612, 8.377], [-7.325, -7.612, 8.377], [-2.93, -5.075, 8.377], [-5.86, -5.075, 8.377], [-1.465, -2.537, 8.377], [-4.395, -2.537, 8.377], [0.0, 0.0, 8.377], [-2.93, -0.0, 8.377], [-10.254, -10.995, 9.781], [-8.789, -13.533, 9.778], [-8.79, -8.456, 9.777], [-7.326, -10.994, 9.782], [-7.326, -5.916, 9.78], [-5.861, -8.454, 9.779], [-5.863, -3.381, 9.778], [-4.397, -5.915, 9.779], [-4.393, -0.845, 9.772], [-2.933, -3.383, 9.775], [-2.929, 1.693, 9.782], [-1.461, -0.843, 9.781], [-11.72, -10.153, 11.281], [-10.254, -12.695, 11.282], [-10.254, -7.603, 11.286], [-8.789, -10.152, 11.318], [-8.792, -5.063, 11.301], [-7.33, -7.598, 11.288], [-7.332, -2.515, 11.292], [-5.861, -5.05, 11.291], [-5.854, 0.002, 11.281], [-4.398, -2.528, 11.283], [-13.182, -12.699, 11.316], [-2.929, -0.004, 11.282], [-10.266, -11.011, 12.458], [-8.783, -13.526, 12.456], [-8.787, -8.444, 12.446], [-7.301, -11.0, 12.463], [-7.313, -5.894, 12.462], [-5.873, -8.444, 12.455], [-5.867, -3.35, 12.462], [-4.4, -5.909, 12.459], [-4.393, -0.844, 12.462], [-2.936, -3.351, 12.47], [-2.915, 1.67, 12.484], [-1.478, -0.853, 12.484], [-6.449, -2.73, 14.219], [-15.341, -14.824, 13.983], [-11.062, -3.005, 14.268], [-11.034, -8.671, 14.283], [-10.844, -5.8, 14.298], [-10.874, -11.485, 14.249], [-15.421, -11.86, 14.172], [-8.765, -4.106, 14.691], [-8.565, -1.28, 14.778], [-8.722, -7.147, 14.777], [-13.152, -10.36, 14.693], [-13.177, -7.385, 14.763], [-13.222, -13.178, 14.757], [-13.172, -16.125, 14.689], [-8.692, -2.74, 16.914], [-17.486, -15.02, 16.895], [-8.69, -5.586, 16.85], [-13.172, -8.903, 16.876], [-13.149, -5.99, 16.946], [-13.186, -11.747, 16.926], [-13.152, -14.676, 16.895], [-6.466, -3.984, 16.606], [-15.262, -16.292, 16.656], [-10.886, -4.34, 16.676], [-10.943, -10.115, 16.657], [-10.919, -7.219, 16.664], [-15.366, -10.47, 16.587], [-15.341, -13.384, 16.58], [-6.058, -2.538, 19.01], [-14.848, -14.862, 19.01], [-10.453, -2.9, 19.01], [-10.453, -8.7, 19.01], [-10.453, -5.8, 19.01], [-14.848, -9.063, 19.01], [-14.848, -11.962, 19.01], [-8.256, -4.169, 19.01], [-8.256, -1.27, 19.01], [-8.256, -7.069, 19.01], [-12.65, -10.331, 19.01], [-12.65, -7.432, 19.01], [-12.65, -13.231, 19.01], [-17.045, -13.594, 19.01], [-7.787, -2.681, 21.226], [-16.577, -15.005, 21.226], [-7.787, -5.58, 21.226], [-12.182, -8.843, 21.226], [-12.182, -5.943, 21.226], [-12.182, -11.742, 21.226], [-16.577, -12.105, 21.226], [-9.985, -1.412, 21.226], [-14.38, -16.273, 21.226], [-9.985, -4.312, 21.226], [-9.985, -10.111, 21.226], [-9.985, -7.212, 21.226], [-14.38, -10.474, 21.226], [-14.38, -13.374, 21.226]]}, "structure_relaxed_by_DFT": {"cell_angstrom": [[-4.395, 2.537, 0.0], [-8.79, -15.224, 0.0], [0.0, 0.0, 26.726]], "elements": ["Ta", "Ta", "Ta", "Ta", "Ta", "Ta", "Ta", "Ta", "Ta", "Ta", "Ta", "Ta", "N", "N", "N", "N", "N", "N", "N", "N", "N", "N", "N", "N", "Ta", "Ta", "Ta", "Ta", "Ta", "Ta", "Ta", "Ta", "Ta", "Ta", "Ta", "Ta", "N", "N", "N", "N", "N", "N", "N", "N", "N", "N", "N", "N", "Ta", "Ta", "Ta", "Ta", "Ta", "Ta", "Ta", "Ta", "Ta", "Ta", "Ta", "Ta", "N", "N", "N", "N", "N", "N", "N", "N", "N", "N", "N", "N", "Cu", "Cu", "Cu", "Cu", "Cu", "Cu", "Cu", "Au", "Au", "Au", "Au", "Au", "Au", "Au", "Cu", "Cu", "Cu", "Cu", "Cu", "Cu", "Cu", "Au", "Au", "Au", "Au", "Au", "Au", "Au", "Cu", "Cu", "Cu", "Cu", "Cu", "Cu", "Cu", "Au", "Au", "Au", "Au", "Au", "Au", "Au", "Cu", "Cu", "Cu", "Cu", "Cu", "Cu", "Cu", "Au", "Au", "Au", "Au", "Au", "Au", "Au"], "positions_angstrom": [[-11.715, -10.152, 5.5], [-10.25, -12.69, 5.5], [-10.25, -7.615, 5.5], [-8.785, -10.152, 5.5], [-8.785, -5.078, 5.5], [-7.32, -7.615, 5.5], [-7.32, -2.54, 5.5], [-5.855, -5.078, 5.5], [-5.855, -0.003, 5.5], [-4.39, -2.54, 5.5], [-4.39, 2.534, 5.5], [-2.925, -0.003, 5.5], [-10.255, -10.994, 6.962], [-8.79, -13.532, 6.962], [-8.79, -8.457, 6.962], [-7.325, -10.994, 6.962], [-7.325, -5.92, 6.962], [-5.86, -8.457, 6.962], [-5.86, -3.382, 6.962], [-4.395, -5.92, 6.962], [-4.395, -0.845, 6.962], [-2.93, -3.382, 6.962], [-11.72, -13.532, 6.962], [-1.465, -0.845, 6.962], [-7.325, -12.686, 8.377], [-10.254, -12.686, 8.377], [-5.86, -10.149, 8.377], [-8.79, -10.149, 8.377], [-4.395, -7.612, 8.377], [-7.325, -7.612, 8.377], [-2.93, -5.075, 8.377], [-5.86, -5.075, 8.377], [-1.465, -2.537, 8.377], [-4.395, -2.537, 8.377], [0.0, 0.0, 8.377], [-2.93, 0.0, 8.377], [-10.255, -10.996, 9.78], [-8.791, -13.536, 9.78], [-8.789, -8.459, 9.772], [-7.329, -10.994, 9.78], [-7.324, -5.92, 9.779], [-5.86, -8.458, 9.776], [-5.859, -3.382, 9.779], [-4.392, -5.917, 9.778], [-4.397, -0.843, 9.774], [-2.928, -3.383, 9.781], [-2.936, 1.693, 9.78], [-1.463, -0.844, 9.786], [-11.729, -10.155, 11.29], [-10.27, -12.692, 11.291], [-10.251, -7.608, 11.294], [-8.789, -10.157, 11.309], [-8.787, -5.082, 11.28], [-7.336, -7.601, 11.303], [-7.334, -2.518, 11.302], [-5.844, -5.057, 11.303], [-5.848, 0.004, 11.297], [-4.4, -2.549, 11.286], [-13.195, -12.697, 11.311], [-2.942, 0.004, 11.28], [-10.268, -11.005, 12.447], [-8.796, -13.526, 12.441], [-8.796, -8.467, 12.427], [-7.308, -11.002, 12.45], [-7.323, -5.899, 12.445], [-5.877, -8.451, 12.437], [-5.884, -3.368, 12.468], [-4.407, -5.953, 12.44], [-4.404, -0.862, 12.435], [-2.93, -3.354, 12.484], [-2.932, 1.675, 12.476], [-1.517, -0.844, 12.507], [-6.611, -2.563, 14.103], [-15.337, -14.909, 14.028], [-11.114, -2.906, 14.22], [-11.063, -8.693, 14.258], [-10.906, -5.76, 14.243], [-10.801, -11.539, 14.226], [-15.384, -12.191, 13.968], [-8.842, -4.054, 14.577], [-8.767, -1.222, 14.715], [-8.775, -7.118, 14.69], [-13.147, -10.495, 14.578], [-13.18, -7.376, 14.625], [-13.059, -13.288, 14.659], [-13.181, -16.164, 14.606], [-8.802, -2.74, 16.822], [-17.556, -14.986, 16.829], [-8.756, -5.56, 16.746], [-13.162, -8.943, 16.716], [-13.188, -6.007, 16.829], [-13.142, -11.799, 16.811], [-13.165, -14.738, 16.807], [-6.563, -3.954, 16.498], [-15.354, -16.292, 16.487], [-10.955, -4.331, 16.553], [-10.933, -10.156, 16.557], [-10.953, -7.228, 16.556], [-15.318, -10.532, 16.496], [-15.313, -13.41, 16.443], [-5.99, -2.545, 18.882], [-14.779, -14.869, 18.882], [-10.384, -2.908, 18.882], [-10.384, -8.707, 18.882], [-10.384, -5.807, 18.882], [-14.779, -9.07, 18.882], [-14.779, -11.969, 18.882], [-8.187, -4.176, 18.882], [-8.187, -1.277, 18.882], [-8.187, -7.076, 18.882], [-12.582, -10.338, 18.882], [-12.582, -7.439, 18.882], [-12.582, -13.238, 18.882], [-16.976, -13.601, 18.882], [-7.718, -2.688, 21.098], [-16.508, -15.012, 21.098], [-7.718, -5.588, 21.098], [-12.113, -8.85, 21.098], [-12.113, -5.95, 21.098], [-12.113, -11.75, 21.098], [-16.508, -12.112, 21.098], [-9.916, -1.419, 21.098], [-14.311, -16.28, 21.098], [-9.916, -4.319, 21.098], [-9.916, -10.118, 21.098], [-9.916, -7.219, 21.098], [-14.311, -10.481, 21.098], [-14.311, -13.381, 21.098]]}, "run_times": ["search of a film's placings with PET-MAD (128 atoms): 80 s on 16 vCPUs (AMD EPYC).", "r²SCAN+rVV10 relaxation of a slab, 5 runs (56 to 128 atoms): 108 to 998 s each on 16 vCPUs (AMD EPYC, Intel Xeon)."]}